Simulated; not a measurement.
{"formula": "Na2TlTiBr6", "space_group": "P1", "property": "band gap", "method": {"name": "HSE06, without phonons or spin–orbit coupling, but for the values that name the coupling", "program": "dft", "known_error": "In our tests on 44 magnetic insulators of 3d metals, HSE06 missed the measured gap, mostly an edge of absorption, by 0.7 eV on average, and was usually too wide."}, "notes": ["The least direct gap is taken within one spin.", "HSE06 can hold up moments and open a false gap in a compound that is really a metal, as many with one d electron or a mixed valence are.", "That is with the moments along c, and is only an estimate, since a magnet's band edges may be other states in the two methods.", "Coordinates of k are in the reciprocal axes of the conventional cell.", "The remaining notes are on the crystal's structure and ground state.", "r²SCAN+U+rVV10 can choose the wrong magnetic order, or give one to a crystal that really has none.", "A U can give moments to a compound with one d electron that really has none, as it does the metal SrVO₃, and VO₂, whose ions really pair.", "With a U, an order of the d orbitals can distort a crystal far more than it really does."], "caution": "The crystal's structure or ground state is in some doubt; see the notes after the results.", "values": {"band_gap_eV": 2.46, "gap_type": "indirect", "valence_top_at": "zone-boundary point k = (0, 0.5, −0.5)", "conduction_bottom_at": "zone-boundary point k = (0, 0.5, 0)", "least_direct_gap_eV": 2.55, "least_direct_gap_at": "zone-boundary point k = (0, 0.5, 0)", "band_gap_with_spin_orbit_eV": 2.45, "sizes_of_the_largest_moments_within_atomic_spheres_μB": {"Ti": 0.87}}, "structure": {"cell": {"a": 7.206, "b": 7.262, "c": 7.841, "alpha": 90.39, "beta": 117.07, "gamma": 119.55}, "sites": [["Na", "1a", 0, 0, 0], ["Na", "1a", 0.0436, 0.526, 0.5633], ["Tl", "1a", 0.4152, 0.707, 0.1254], ["Ti", "1a", 0.383, 0.1916, 0.5704], ["Br", "1a", 0.1784, 0.3721, 0.3289], ["Br", "1a", 0.2243, 0.262, 0.7877], ["Br", "1a", 0.5264, 0.1553, 0.3291], ["Br", "1a", 0.5277, 0.97, 0.789], ["Br", "1a", 0.8227, 0.5664, 0.7864], ["Br", "1a", 0.9579, 0.8083, 0.3286]], "relaxed_in": "r²SCAN+U+rVV10 (U = 1.4 eV on Ti)", "starting_structure": "a calculated one from the Alexandria database"}, "ground_state": {"method": "r²SCAN+U+rVV10", "program": "dft", "energy_above_hull_meV_per_atom": 42, "band_gap_eV": 1.57, "band_gap_with_spin_orbit_eV": 1.55, "magnetic_order": "ferromagnetic", "kind_of_order_is_decided_in_this_method": false}, "notes_on_the_results": {"notes": ["Both edges belong to the majority spin.", "The gap with spin–orbit coupling is HSE06's, less the 0.01 eV that the coupling takes from the gap in r²SCAN+U+rVV10 on this structure.", "The remaining notes are on the crystal's structure and ground state.", "The crystal's relaxation began in space group R3 with 10 atoms in the primitive cell, and didn't keep that symmetry.", "The magnetic order is undecided, since the lowest states are too close to rank with confidence. The spins lie 7.2 Å or more apart and hardly couple, so they would be paramagnetic at all but the lowest temperatures.", "The gap depends on the order: in r²SCAN+U+rVV10 and on the same k-points, another state, with opposed spins and no net moment, has a gap that is 0.16 eV wider."]}, "run_times": {"this_property": ["HSE06 single point with band energies (10 atoms, 3×3×3 k-mesh, bands at 7 k-points, spin-polarised): 60 s on 16 vCPUs (Intel Xeon)."]}}